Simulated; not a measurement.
{"formula": "ZnTe", "space_group": "P6_3mc", "property": "point defect", "of": {"defect": "interstitial Zn"}, "method": {"name": "HSE06 supercell at one k-point, with the atoms held where r²SCAN+rVV10 left them after a search in PBEsol, and corrected for its size", "program": "VASP 6.6.1, with our DFT code for the band gap and the permittivities, and pydefect 0.10.1 for the correction", "known_error": "This sort of defect wasn't checked systematically, but donors' levels deeper than 0.1 eV were 0.3 eV from measured ones on average, and anion vacancies' 0.5 eV."}, "notes": ["Charges from +2 to −2 were calculated, in a supercell of 48 atoms whose images lie 11.1 Å apart. There, at one mean-value k-point, away from Γ, VASP relaxed 15 defect structures with PBEsol, and then, with r²SCAN+rVV10, the best at each charge that the defect held. A relaxation stops, often at its first step in the second functional, once it is predicted to gain under 4 meV more in the first or 8 meV in the second, and that gain is counted. One that runs out of steps may have up to 50 meV left. The size correction (after Kumagai and Oba) uses a static permittivity of 9.8 to 10.3 by axis.", "Each charge's spin was chosen at a k-point that splits degenerate levels, and in PBEsol unless another came close there, so a higher one may be the true one. Only the nearest neighbours are listed, so longer bonds may be left out.", "The remaining notes are on the crystal's structure and ground state.", "A real form can lie above another if it is made at high pressure or temperature. DFT can also misrank two forms, as r²SCAN puts rutile above anatase, and hcp Co above bcc.", "The gap in r²SCAN+rVV10 is typically 20 to 30% too narrow, by our tests.", "With spin–orbit coupling a gap in r²SCAN+rVV10 is usually too narrow, so it needn't be nearer the real one than the gap without."], "structure": {"cell": {"a": 4.288, "c": 7.065}, "sites": [["Zn", "2b", "1/3", "2/3", 0], ["Te", "2b", "1/3", "2/3", 0.3732]], "relaxed_in": "r²SCAN+rVV10", "starting_structure": "a measured one from the Crystallography Open Database"}, "values": {"host_band_gap_eV": 2.34, "stable_charges": [2, 1, 0], "transition_levels": [{"charges": "+2/+1", "above_valence_band_eV": 0.62, "below_conduction_band_eV": 1.72}, {"charges": "+1/0", "above_valence_band_eV": 1.12, "below_conduction_band_eV": 1.23}]}, "ground_state": {"method": "r²SCAN+rVV10", "program": "our DFT code", "energy_above_hull_meV_per_atom": 6, "magnetic_order": "none"}, "notes_on_the_results": {"notes": ["VASP then ran HSE06 on five of the defect's structures and on the perfect cell, with the atoms held. Those are the states that were stable in r²SCAN or might become so, and the hybrid hasn't tested any other charge. The valence-band top is the perfect cell's highest level, moved by r²SCAN's step from its k-point to the true top, and the gap of 2.3 eV is HSE06's by our DFT code. These values leave out spin–orbit coupling, which narrows the ground state's gap by 0.28 eV.", "As the Fermi level rises through the gap, the defect's charge goes from +2 to +1, then 0. (+2/+1) lies 0.62 eV above the valence-band top and 1.72 eV below the conduction-band bottom. (+1/0) lies 1.12 eV above the valence-band top and 1.23 eV below the conduction-band bottom. No negative state was found to be stable in the gap.", "Counting from the valence-band top, the study from r²SCAN+rVV10's energies, in the same gap, has (+2/+1) at 0.59 eV; (+1/0) at 1.01 eV.", "At a charge of +2, it has 3 Te at 2.58 Å and 3 Zn at 2.75 Å. At a charge of +1, with one unpaired electron and 46% of the atoms' spin on one Zn, it has 3 Zn at 2.76 to 2.80 Å and 6 Te at 2.87 to 3.24 Å. At a charge of 0, it has 3 Zn at 2.68 to 2.74 Å and 3 Te at 2.94 to 3.00 Å.", "The remaining notes are on the crystal's structure and ground state.", "The crystal lies 6 meV per atom above another structure of this formula, a measured one (COD 1540181) in space group F-43m."]}, "run_times": {"this_property": ["Our DFT code, r²SCAN single point, 2 runs (4 atoms): 5 s (108 k-points) and 8 s (486 k-points) on 4 vCPUs (AMD EPYC).", "Our DFT code, r²SCAN single point with band energies, 3 runs (4 atoms): from 5 s (108 k-points, bands at 3 k-points) to 9 s (108 k-points, bands at 64 k-points) on 4 vCPUs (AMD EPYC), summing to 21 s.", "Our DFT code, HSE06 single point with band energies (4 atoms, 108 k-points, bands at 2 k-points): 36 s on 16 vCPUs (AMD EPYC).", "Our DFT code, r²SCAN DFPT Γ-point phonons, permittivity and Born charges with their ground state (4 atoms, 196 k-points, 600-point k-mesh for the density and further k-points of its own for the field's response): 79 s on 4 vCPUs (AMD EPYC).", "pydefect, finite-size charge corrections, 20 runs: 2 to 3 s each on 4 vCPUs (AMD EPYC), summing to 53 s.", "Its runs, timed or not, include those on the perfect crystal, and the semilocal search for the defect's structures."]}}